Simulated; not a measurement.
{"formula": "InGaN2", "space_group": "I-42d", "property": "point defect", "of": {"defect": "C on N's site"}, "method": {"name": "HSE06 supercell at one k-point, with the atoms held where r²SCAN left them after a search in PBEsol, and corrected for its size", "program": "VASP 6.6.1, with our DFT code for the band gap and the permittivities, and pydefect 0.10.1 for the correction", "known_error": "Only two deep acceptors' levels were checked, which were 0.06 and 0.13 eV deeper than measured."}, "notes": ["Charges from +3 to −1 were calculated, in a supercell of 64 atoms whose images lie 9.5 Å apart. There, at one mean-value k-point, away from Γ, VASP relaxed 19 defect structures with PBEsol, and then, with r²SCAN, the best at each charge that the defect held. A relaxation stops, often at its first step in the second functional, once it is predicted to gain under 4 meV more in the first or 8 meV in the second, and that gain is counted. One that runs out of steps may have up to 50 meV left. The size correction (after Kumagai and Oba) uses a static permittivity of 12.0 to 12.3 by axis.", "Each charge's spin was chosen at a k-point that splits degenerate levels, and in PBEsol unless another came close there, so a higher one may be the true one. Only the nearest neighbours are listed, so longer bonds may be left out."], "caution": "Some of these results are doubtful; see the notes after them.", "values": {"host_band_gap_eV": 1.5, "stable_charges": [3, 0, -1], "further_charges_may_be_stable": true, "transition_levels": [{"charges": "+3/0", "above_valence_band_eV": 0.25, "below_conduction_band_eV": 1.25}, {"charges": "0/-1", "above_valence_band_eV": 0.84, "below_conduction_band_eV": 0.66}]}, "structure": {"cell": {"a": 4.771, "c": 9.364}, "sites": [["In", "4a", 0, 0, 0], ["Ga", "4b", 0, 0, 0.5], ["N", "8d", 0.2863, 0.25, 0.125]], "relaxed_in": "r²SCAN", "starting_structure": "a calculated one from the Alexandria database"}, "ground_state": {"method": "r²SCAN", "program": "our DFT code", "energy_above_hull_meV_per_atom": 33, "magnetic_order": "none"}, "notes_on_the_results": {"notes": ["VASP then ran HSE06 on five of the defect's structures and on the perfect cell, with the atoms held. Those are the states that were stable in r²SCAN or might become so, and the hybrid hasn't tested any other charge. The valence-band top is the perfect cell's highest level, moved by r²SCAN's step from its k-point to the true top, and the gap of 1.5 eV is HSE06's by our DFT code.", "As the Fermi level rises through the gap, the defect's charge goes from +3 to 0, then −1. (+3/0) lies 0.25 eV above the valence-band top and 1.25 eV below the conduction-band bottom. It takes more than one electron at once (negative U), and there the charge +2 lies 0.36 eV higher and +1 lies 0.08 eV higher. (0/−1) lies 0.84 eV above the valence-band top and 0.66 eV below the conduction-band bottom.", "Counting from the valence-band top, the study from r²SCAN's energies, in the same gap, has (+3/0) at 0.18 eV; (0/−1) at 0.98 eV.", "At a charge of −1, it has 2 Ga at 1.95 Å and 2 In at 2.14 Å, where N had 2 Ga at 1.96 Å and 2 In at 2.16 Å. At a charge of 0, with one unpaired electron and 39% of the atoms' spin on one C, it has 2 Ga at 1.97 Å and 2 In at 2.21 Å, where N had 2 Ga at 1.96 Å and 2 In at 2.16 Å. At a charge of +3, with two unpaired electrons and 51% of the atoms' spin on one C and one N, it has 1 N at 1.35 Å, 1 Ga at 2.08 Å and 1 In at 2.32 Å, where N had 2 Ga at 1.96 Å and 2 In at 2.16 Å (of which 1 In is now 3.29 Å away and 1 Ga is now 2.16 Å away), and lies 1.0 Å off the site, and one N atom has moved 0.9 Å towards the defect's site.", "That near the valence-band top, and at so high a charge, (+3/0) may not lie in the gap at all, given the error of the correction for the cell's size.", "The remaining notes are on the crystal's structure and ground state.", "At its size, the gap in r²SCAN is typically 20 to 40% too narrow, by our tests, and can be under half the real one."]}, "run_times": {"this_property": ["Our DFT code, r²SCAN single point (8 atoms, 5×5×5 k-mesh): 7 s on 4 vCPUs (AMD EPYC).", "Our DFT code, HSE06 single point (8 atoms, 147 k-points): 8.5 min on 16 vCPUs (AMD EPYC).", "Our DFT code, r²SCAN single point with band energies (8 atoms, 6×6×6 k-mesh, bands at 4 k-points): 8 s on 4 vCPUs (AMD EPYC).", "Our DFT code, r²SCAN DFPT Γ-point phonons, permittivity and Born charges with their ground state (8 atoms, 400 k-points, further k-points of its own for the field's response): 30 s on 16 vCPUs (AMD EPYC).", "pydefect, finite-size charge corrections, 28 runs: 2 to 4 s each on 4 vCPUs (AMD EPYC), summing to 76 s.", "Its runs, timed or not, include those on the perfect crystal, and the semilocal search for the defect's structures."]}}